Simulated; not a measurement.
{"conductor": "Zr (hcp)", "boundary": "(10-11)[1-210] symmetric tilt boundary", "disorientation_deg": 57, "series": ["The resistance of grain boundaries in Zr (hcp): symmetric tilt about [1-210]", "The resistance of grain boundaries in Zr (hcp): twins by 180° about the boundary's normal", "The resistance of the (10-11)[1-210] symmetric tilt boundary in hcp conductors"], "method": "Landauer transmission at zero bias between two semi-infinite perfect crystals, from plane-wave PAW DFT in our DFT code, in r²SCAN, PBEsol and LAK (the meta-GGA of Lebeda, Aschebrock and Kümmel), all on one structure. The junction's potential comes from a slab of 38 atoms, with about 15 Å or more of each crystal, k-points that span 38 Å or more, a Gaussian smearing of 0.1 eV and no search for lower electronic states. Each crystal's potential comes from a bulk run of its own. The plane waves fade out smoothly around 300 eV in r²SCAN, 300 eV in PBEsol and 570 eV in LAK. The conductance per area, G, is averaged over the electrons' energies at 300 K, with the atoms at rest, and is summed over 972 inequivalent k-points in r²SCAN, which the program refined. With G₁ and G₂ the perfect crystals' ballistic conductances, the specific resistance is 1/G − (1/G₁ + 1/G₂)/2, a formula that takes the arriving electrons' directions to be randomised. 1 fΩ m² is 10⁻¹⁵ Ω m². In r²SCAN, PBEsol and LAK we left out the program's second self-consistent run, at 300 K and on refined k-points.", "structure_found_by": "The clean boundary is flat, ordered and at 0 K. 7,946 trials on interatomic potentials, ranked by the learned potential PET-MAD, proposed its forms. r²SCAN relaxed the best in a periodic bicrystal, whose boundaries are about 12 Å apart, and this is the lowest that ended soundly, or the simplest that ties with it. It was then set between two perfect crystals at r²SCAN's lattice, which were held at the offset of that bicrystal's grains, and r²SCAN relaxed the 17 Å between them again, in a slab with about 7 Å or more of each.", "tests": "On 15 ordered grain boundaries in 11 conductors, 25 Å of each crystal in the slab changed the resistance by at most 0.5%. Relaxing a region about 10 Å thicker around each of those boundaries changed its resistance by at most 2%. As a second code, SIESTA with TBtrans repeated 200 of our smaller ordered boundaries in PBEsol, on the same structures and by the same formula. Of those, 95 had a guest, and 183 were drawn at random. It gave no result on 2 more. Our DFT code's whole resistance differed from SIESTA's by a median 1.3%, and by at most 20%.", "lab_check": "This method missed its lab check. As a share of what measured polycrystals show for each boundary crossed, which is itself uncertain by up to twofold, the median resistance of clean coincidence boundaries was about 90% in Al, 20% in Cu and 20% in Ni. Against less certain measurements it was about 50% in Au and 80% in Mo. Aluminium's coherent twin resisted 9 times as much as in its one measurement, in each of two programs. Earlier studies by this method missed too, as real boundaries in bulk metals resisted more than the calculated ones.", "results": {"r²SCAN": {"specific_resistance_fOhm_m2": 2.57, "conductance_per_fOhm_m2": 0.2207, "perfect_crystal's_ballistic_conductance_per_fOhm_m2": 0.511, "percent_of_channels_reflected": 56.8, "program's_estimate_of_the_k_sum's_error_in_the_conductance_percent": 0.6}, "PBEsol": {"specific_resistance_fOhm_m2": 2.37, "conductance_per_fOhm_m2": 0.2373, "perfect_crystal's_ballistic_conductance_per_fOhm_m2": 0.543, "percent_of_channels_reflected": 56.3, "program's_estimate_of_the_k_sum's_error_in_the_conductance_percent": 0.6}, "LAK": {"specific_resistance_fOhm_m2": 2.63, "conductance_per_fOhm_m2": 0.2147, "perfect_crystal's_ballistic_conductance_per_fOhm_m2": 0.493, "percent_of_channels_reflected": 56.5, "program's_estimate_of_the_k_sum's_error_in_the_conductance_percent": 0.6}}, "range_across_methods_as_percent_of_their_mean": 10.3, "resistivity_that_one_such_boundary_across_a_line_every_10_nm_would_add_uOhm_cm": {"r²SCAN": 25.7, "PBEsol": 23.7, "LAK": 26.3}, "copper_calculated_likewise": {"boundary": "Σ5 (210)[001] symmetric tilt boundary", "specific_resistance_fOhm_m2": {"r²SCAN": 0.142, "PBEsol": 0.14, "LAK": 0.146}, "this_boundary's_over_that": {"r²SCAN": 18, "PBEsol": 17, "LAK": 18}}, "the_boundary": {"about": "In r²SCAN, for the clean boundary in the periodic bicrystal. A bond joins atoms within 3.9 Å. An atom is disturbed if its neighbours lie, as a root mean square, over a tenth of the shortest bond from their places in either grain. So small an energy is sensitive to the k-points. ", "lattice_constants_A": [3.245, 3.245, 5.154], "energy_J_m2": 0.104, "excess_volume_A3_per_A2": 0.06, "repeat's_area_A2": 19.0, "the_boundary's_plane_is": "a mirror", "disturbed_atoms_per_nm2": 10.5, "net_bonds_missing_per_nm2": 0.0, "shortest_distances_A": {"bicrystal": {"Zr–Zr": 3.0}, "bulk": {"Zr–Zr": 3.19}}}, "its_electrons": {"method": "r²SCAN", "percent_reflected_at_0.15_eV_below_the_Fermi_level_at_it_and_0.15_eV_above": [51, 57, 56]}, "structure": {"repeat_in_the_plane_A": [[3.2451, 0.0, 0.0], [-1.6225, 5.8704, 0.0]], "lower_crystal": {"fills_the_heights_below_A": 3.732, "vectors_A": [[-3.2451, 0.0, 0.0], [-1.6225, -5.8704, 0.0], [1.6225, 1.3454, 2.4674]], "atoms_A": [["Zr", 1.623, 3.842, 5.171], ["Zr", 3.245, 6.553, 4.76]]}, "atoms_between_A": [["Zr", 1.623, 0.693, 4.772], ["Zr", 1.623, 3.839, 5.159], ["Zr", 0.0, 2.065, 7.264], ["Zr", 0.0, 5.185, 7.619], ["Zr", 1.623, 3.434, 9.738], ["Zr", 0.0, 0.64, 10.068], ["Zr", 1.623, 2.046, 12.398], ["Zr", 0.0, 4.822, 12.398], ["Zr", 0.0, 0.64, 14.727], ["Zr", 1.623, 3.434, 15.058], ["Zr", 0.0, 5.185, 17.176], ["Zr", 0.0, 2.065, 17.531], ["Zr", 1.623, 3.839, 19.637], ["Zr", 1.623, 0.693, 20.024]], "upper_crystal": {"fills_the_heights_above_A": 21.064, "vectors_A": [[3.2451, 0.0, 0.0], [1.6225, 5.8704, 0.0], [-1.6225, -1.3454, 2.4674]], "atoms_A": [["Zr", 0.0, 2.028, 17.568], ["Zr", -1.623, -0.683, 17.157]]}}, "run_times": ["r²SCAN relaxation between two leads, in our DFT code (26 atoms): 42 s on 16 vCPUs (Intel Xeon 6975P-C).", "r²SCAN transmission in our DFT code (38 atoms): 598 s on 16 vCPUs (Intel Xeon).", "PBEsol transmission in our DFT code (38 atoms): 210 s on 16 vCPUs (AMD EPYC).", "LAK transmission in our DFT code (38 atoms): 761 s on 16 vCPUs (Intel Xeon 6975P-C)."]}